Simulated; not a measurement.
{"formula": "Ag2GeO3", "space_group": "P2_12_12_1", "property": "vacancy", "of": {"defect": "Ag vacancy", "site": ["Ag", "4a", 0.0174, 0.1039, 0.2729], "charge": 0}, "method": {"name": "r²SCAN supercell, relaxed in a fixed cell", "program": "dft", "known_error": "In 25 pure metals the vacancy's energy was 0.3 eV from the measured one on average and up to 1.1 eV off, and five vacancies other than O's in compounds with a gap were 0.2 to 1.1 eV too low; no alloy or metallic compound was checked, and of magnetic compounds only two oxides, whose O vacancies were 0.3 and 0.9 eV too high."}, "notes": ["It is in a supercell of 96 atoms that repeats every 11.6 Å.", "In the compound the chemical potential of Ag is at most its element's, and wherever it is lower, the vacancy costs less by as much.", "This functional tends to spread holes that may really be localised, with a distortion and a deep level, and no starting structure was made to localise one.", "Only the neutral defect was calculated, though in a crystal with a gap a charged one may cost less.", "An element's sites are numbered in the order in which the structure lists them.", "The remaining notes are on the crystal's structure and ground state.", "r²SCAN puts Cu's and Ag's filled d levels too high, so such a compound's gap is typically 0.8 to 1.5 eV too narrow, and can close."], "caution": "Some of these results are doubtful; see the notes after them.", "values": {"formation_energy_with_its_atom_put_in_its_element_eV": 0.91, "the_same_with_no_atom_moved_eV": 1.1, "element_as": "fcc Ag (space group Fm-3m)", "change_of_net_moment_muB": null}, "structure": {"cell": {"a": 4.655, "b": 6.985, "c": 10.569}, "sites": [["Ag", "4a", 0.0174, 0.1039, 0.2729], ["Ag", "4a", 0.0905, 0.1292, 0.6245], ["Ge", "4a", 0.019, 0.6319, 0.5646], ["O", "4a", 0.1516, 0.9154, 0.959], ["O", "4a", 0.1945, 0.6436, 0.7107], ["O", "4a", 0.2279, 0.3282, 0.9404]], "relaxed_in": "r²SCAN", "starting_structure": "a calculated one from the Materials Project"}, "ground_state": {"method": "r²SCAN", "program": "dft", "energy_above_hull_meV_per_atom": 15, "magnetic_order": "none"}, "notes_on_the_results": {"notes": ["Of the sites that DFT relaxed, the cheapest is Ag1.", "Relaxing moves the nearest atoms: 4 O by 0.04 to 0.23 Å outwards.", "It has no moment in this cell, where both spins share an odd number of electrons equally, though a lone vacancy would have at least one unpaired. The crystal's gap in r²SCAN is 0.43 eV, and the vacancy leaves 1.0 holes in the valence band or near it. Electrons or holes crowd the band of so small a cell, and an estimate of that, 0.02 eV, has been taken off the energy.", "A learned potential (PET-OMat) gave DFT its first guesses, and found no other low minimum by pushing the atoms around this vacancy. Also relaxed: Ag2, 0.36 eV higher (its largest move is O's 0.15 Å)."]}, "run_times": {"this_property": ["The learned potential PET-OMat, relaxations of a supercell with a vacancy (95 atoms, 2 defect positions): 2.2 min on 16 vCPUs (AMD EPYC).", "r²SCAN relaxation in a fixed cell, 3 runs (2×2×2 k-mesh): from 61 s (95 atoms, 4 steps) to 83 s (96 atoms, 6 steps) on 16 vCPUs (AMD EPYC), summing to 3.5 min.", "r²SCAN single point, 7 runs (95 atoms): from 43 s (2×2×2 k-mesh) to 3.4 min (2×2×2 k-mesh, spin-polarised) on 16 vCPUs (AMD EPYC), summing to 14 min.", "r²SCAN single point (24 atoms, 32 k-points): 24 s on 4 vCPUs (AMD EPYC).", "Together these used 5.3 vCPU-hours.", "Its runs, timed or not, include those on the perfect crystal, but not any shared ones behind its element's energy."]}}